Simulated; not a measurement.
{"material": "P6₃/mmc Tc(0001) on Fm-3m HfN(100)", "family": "joints between two conductors", "design": {"substrate": "HfN", "film": "Tc", "fit": 1}, "method": "One abrupt interface between two stoichiometric slabs in vacuum, at 0 K, with the film strained to the substrate. Indices are on the axes of each space group's standard setting. Each crystal was relaxed beforehand in r²SCAN+rVV10 in VASP. The learned potential PET-MAD ranked its faces and endings, and with D3 chose the arrangement, and but for magnetic metals and some other magnets set the film's thinning and inner displacements and each slab's far face, which DFT holds as they are. r²SCAN+rVV10 in our DFT code (PAW, 480 eV, dipole correction) relaxed up to 6 Å on each side of the interface, and the same atoms of each slab alone, for up to three pairs of endings. The values are those of the pair with the highest work of separation less the cost of its two cuts, which is the potential's less what the bare slabs gain in DFT.", "check_against_measurements": {"summary": "The works were compared with published values for 30 pairs. The 6 pairs of solid elements, whose values rest on estimated surface energies, were 0.27 J/m² off (root mean square), but the 24 of a metal on a carbide, nitride or boride, mostly measured as liquid drops and then raised by 28% (the median by which the solid metals' calculated surface energies exceed their liquids' measured surface tensions), were 1.3 J/m² too high on average, and their differences hardly beat predicting none (1.15 against 1.26 J/m²). The work functions of 41 faces, nearly all of elements, were 0.31 eV off, and 0.11 eV too low on average. Works between other compounds, and the distance, are unchecked. About a fifth of the library was added after this comparison: most of its magnets, ordered alloys and semimetals, every crystal of over 24 atoms, and those with Pr, Nd or a noble gas.", "properties": {"work of separation": {"bar": "missed, with an error in a change of 1.18 J/m², against a bar of 0.45 and 1.44 for predicting no change", "least_change_taken_as_resolved": "1.45 J/m²"}, "contact potential": {"bar": "missed, with an error in a change of 0.41 eV, against a bar of 0.30 and 0.82 for predicting no change", "least_change_taken_as_resolved": "0.45 eV"}}}, "warnings": ["Nothing tests how far the two crystals would react in time, or whether this interface could be grown. Other faces, endings or oxygen contents can give very different values."], "substrate": {"formula": "HfN", "space_group": "Fm-3m", "lattice_lengths_A": [4.514, 4.514, 4.514], "face": "(100)", "cells_in_the_ending": 1, "outer_planes_before_relaxing": "HfN, HfN at 2.3 Å", "on_the_relaxed_bare_face": "each element's outermost atom lies at a depth of 0.0 Å for N and 0.2 Å for Hf", "bare_work_function_eV": 2.18}, "film": {"formula": "Tc", "space_group": "P6_3/mmc", "lattice_lengths_A": [2.733, 2.733, 4.377], "face": "(0001)", "cells_in_the_ending": 1, "outer_planes_before_relaxing": "Tc, Tc at 2.2 Å", "note": "The lattice lengths are the unstrained crystal's, and the bare levels the strained film's.", "bare_work_function_eV": 4.87}, "fit": "5 cells of Tc(0001) on 3 of HfN(100), with [1-100] along [001], in 30.6 Å² and 66 atoms; the film is strained by −0.9% and −4.7% in the plane and +2.0% along its normal", "values": {"work_of_separation_J_per_m2": 3.36, "shortest_distance_across_A": 2.18, "contact_potential_eV": 2.69}, "standard_errors": {}, "definitions": {"work_of_separation_J_per_m2": "The energy to part the interface into two relaxed slabs, with the film still strained.", "shortest_distance_across_A": "The shortest distance between an atom of the substrate and one of the film.", "contact_potential_eV": "The film's work function less the substrate's, on the bare faces that join."}, "search": ["the learned potential PET-MAD, with D3's dispersion, relaxed 32 placings, and has a work of separation of 3.79 J/m² for this one", "HfN ends, before relaxing and in one cell of its face, in HfN, HfN at 2.3 Å", "Tc ends, before relaxing and in one cell of its face, in Tc, Tc at 2.2 Å"], "other_endings": [], "bonding": "shortest distance across 2.18 Å (Tc–N, the film's atom first); contacts within 1.17 times their covalent radii and 0.7 Å of both atoms' shortest: Tc–N 6.5 per nm² at 2.18 Å, Tc–Hf 16.4 per nm² at 2.76–2.87 Å", "structure": {"cell_A": [[3.192, 3.192, 0.0], [-6.384, 3.192, 0.0], [0.0, 0.0, 38.4]], "symbols": "Hf N Hf N Hf N Hf N Hf N Hf N Hf N Hf N Hf N Hf N Hf N Hf N Hf N Hf N Hf N Hf N Hf N Hf N Tc Tc Tc Tc Tc Tc Tc Tc Tc Tc Tc Tc Tc Tc Tc Tc Tc Tc Tc Tc Tc Tc Tc Tc Tc Tc Tc Tc Tc Tc", "substrate_atoms": 36, "positions_from_the_learned_potential_A": [[-1.59, 4.79, 6.85], [-3.19, 3.19, 6.65], [-3.19, 3.19, 9.01], [-1.59, 4.79, 8.99], [-1.6, 4.79, 11.26], [-3.19, 3.19, 11.26], [-3.19, 3.19, 13.5], [-1.6, 4.79, 13.5], [-1.6, 4.79, 15.76], [-3.19, 3.19, 15.84], [-3.2, 3.19, 18.3], [-1.6, 4.78, 17.91], [-4.78, 4.79, 6.85], [-6.38, 3.19, 6.65], [-6.38, 3.19, 9.01], [-4.78, 4.79, 8.99], [1.6, 1.6, 11.26], [0.0, 0.0, 11.26], [-3.19, 6.38, 13.51], [1.59, 1.6, 13.52], [-4.78, 4.78, 15.77], [-0.0, 0.0, 15.82], [-6.38, 3.19, 18.14], [-4.78, 4.79, 17.97], [-1.59, 1.6, 6.85], [0.01, 3.19, 6.65], [0.0, 3.19, 9.01], [-1.59, 1.6, 8.99], [-1.6, 1.6, 11.26], [-0.0, 3.19, 11.26], [-0.0, 3.19, 13.51], [-1.59, 1.6, 13.52], [-1.61, 1.61, 15.77], [0.0, 3.19, 15.82], [-0.0, 3.2, 18.14], [-1.6, 1.6, 17.97], [0.21, 0.88, 31.75], [-1.24, 1.34, 29.59], [0.22, 0.89, 27.35], [-1.24, 1.3, 25.14], [0.25, 0.97, 22.61], [-1.42, 1.45, 20.13], [-1.7, 2.79, 31.75], [-3.15, 3.25, 29.59], [-1.69, 2.8, 27.35], [-3.14, 3.27, 25.14], [-1.63, 2.76, 23.0], [-3.22, 3.17, 20.98], [0.85, 3.43, 31.75], [-0.6, 3.89, 29.59], [0.86, 3.44, 27.35], [-0.57, 3.88, 25.14], [0.96, 3.47, 22.62], [-0.67, 3.84, 20.79], [-3.62, 4.71, 31.75], [1.31, 1.98, 29.59], [-3.61, 4.72, 27.35], [1.27, 1.97, 25.14], [-3.65, 4.77, 22.99], [1.45, 1.78, 20.14], [-4.26, 2.16, 31.75], [-2.52, 5.81, 29.59], [-4.25, 2.16, 27.35], [-2.53, 5.84, 25.14], [-1.08, 5.32, 23.04], [-2.55, 5.72, 20.78]], "relaxed_positions_A": [[-1.59, 4.79, 6.85], [-3.19, 3.19, 6.65], [-3.19, 3.19, 9.01], [-1.59, 4.79, 8.99], [-1.6, 4.79, 11.26], [-3.19, 3.19, 11.26], [-3.19, 3.19, 13.52], [-1.6, 4.79, 13.48], [-1.6, 4.79, 15.75], [-3.19, 3.19, 15.86], [-3.2, 3.19, 18.25], [-1.6, 4.78, 17.92], [-4.78, 4.79, 6.85], [-6.38, 3.19, 6.65], [-6.38, 3.19, 9.01], [-4.78, 4.79, 8.99], [1.6, 1.6, 11.26], [0.0, 0.0, 11.26], [-3.19, 6.38, 13.52], [1.59, 1.6, 13.51], [-4.78, 4.78, 15.78], [-0.0, 0.0, 15.84], [-6.37, 3.18, 18.14], [-4.79, 4.8, 17.96], [-1.59, 1.6, 6.85], [0.01, 3.19, 6.65], [0.0, 3.19, 9.01], [-1.59, 1.6, 8.99], [-1.6, 1.6, 11.26], [0.0, 3.19, 11.26], [-0.0, 3.2, 13.52], [-1.59, 1.59, 13.51], [-1.6, 1.6, 15.78], [0.0, 3.19, 15.84], [-0.01, 3.21, 18.14], [-1.59, 1.6, 17.96], [0.22, 0.87, 31.76], [-1.23, 1.33, 29.6], [0.23, 0.87, 27.36], [-1.24, 1.3, 25.22], [0.26, 0.94, 22.71], [-1.42, 1.48, 20.13], [-1.7, 2.78, 31.76], [-3.15, 3.24, 29.6], [-1.69, 2.79, 27.36], [-3.14, 3.25, 25.2], [-1.65, 2.71, 22.98], [-3.2, 3.18, 21.01], [0.86, 3.42, 31.76], [-0.6, 3.88, 29.6], [0.87, 3.43, 27.36], [-0.58, 3.87, 25.16], [0.94, 3.45, 22.71], [-0.62, 3.84, 20.86], [-3.61, 4.7, 31.76], [1.32, 1.96, 29.6], [-3.6, 4.7, 27.36], [1.29, 1.95, 25.23], [-3.68, 4.74, 22.98], [1.48, 1.78, 20.13], [-4.25, 2.14, 31.76], [-2.51, 5.79, 29.6], [-4.24, 2.15, 27.36], [-2.52, 5.81, 25.16], [-1.08, 5.31, 23.03], [-2.55, 5.77, 20.86]], "largest_force_eV_per_A": 0.053}, "run_times": ["structure search with the learned potential PET-MAD and D3 (66 atoms): 112 s on 16 vCPUs (AMD EPYC).", "r²SCAN+rVV10 relaxation of a slab in our DFT code, 3 runs (30 to 66 atoms): 78 to 320 s each on 16 vCPUs (AMD EPYC, Intel Xeon).", "r²SCAN+rVV10 single point of a slab in our DFT code, 3 runs (30 to 66 atoms): 41 to 272 s each on 16 vCPUs (AMD EPYC, Intel Xeon)."]}